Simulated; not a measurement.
{"formula": "Ag2HgGeS4", "space_group": "Pc", "property": "point defect", "of": {"defect": "F on S's site", "site": ["S", "2a", 0.3676, 0.3322, 0.267]}, "method": {"name": "HSE06 supercell at one k-point, with the atoms held where r²SCAN left them after a search in PBEsol, and corrected for its size", "program": "VASP 6.6.1, with our DFT code for the band gap and the permittivities, and pydefect 0.10.1 for the correction", "known_error": "Twenty donors' levels were 0.13 eV from measured ones on average, but the eight deeper than 0.1 eV were 0.3 off and the worst 1.2."}, "notes": ["Only the nearest neighbours are listed, so longer bonds may be left out.", "A shallow level's depth isn't the hybrid's own, since the model takes its mass and permittivity from the study in r²SCAN.", "The remaining notes are on the crystal's structure and ground state.", "r²SCAN puts Cu's and Ag's filled d levels too high, so such a compound's gap is typically 0.6 to 1.1 eV too narrow, and can close."], "structure": {"cell": {"a": 6.661, "b": 6.928, "c": 10.405, "beta": 129.46}, "sites": [["Ag", "2a", 0, 0.1512, 0], ["Ag", "2a", 0.2283, 0.317, 0.7537], ["Hg", "2a", 0.7211, 0.3116, 0.2383], ["Ge", "2a", 0.491, 0.1822, 0.4975], ["S", "2a", 0.1596, 0.1835, 0.5001], ["S", "2a", 0.3676, 0.3322, 0.267], ["S", "2a", 0.6081, 0.1179, 0.9922], ["S", "2a", 0.8278, 0.3295, 0.7285]], "relaxed_in": "r²SCAN", "starting_structure": "a calculated one from the Materials Project"}, "values": {"host_band_gap_eV": 1.54, "stable_charges": [1, 0], "transition_levels": [{"charges": "+1/0", "above_valence_band_eV": 1.52, "below_conduction_band_eV": 0.01, "kind": "shallow donor"}]}, "ground_state": {"method": "r²SCAN", "program": "our DFT code", "energy_above_hull_meV_per_atom": 0, "magnetic_order": "none"}, "notes_on_the_results": {"notes": ["Charges from +1 to −3 were calculated, in a supercell of 48 atoms whose images lie 9.6 Å apart. There, at one mean-value k-point, away from Γ, VASP relaxed 21 defect structures with PBEsol, and then, with r²SCAN, the best at each charge that the defect held. A relaxation stops, often at its first step in the second functional, once it is predicted to gain under 4 meV more in the first or 8 meV in the second, and that gain is counted. One that runs out of steps may have up to 50 meV left. The size correction (after Kumagai and Oba) uses a static permittivity of 12.0 to 13.4 by axis. Of three sites it is on the one that is lowest at a charge of +1, by 0.05 and 0.19 eV in PBEsol. Its other charges were started only there, and on another site its levels may differ. Of the four sites that S has, only three were calculated.", "VASP then ran HSE06 on five of the defect's structures and on the perfect cell, with the atoms held. Those are the states that were stable in r²SCAN or might become so, and the hybrid hasn't tested any other charge. The valence-band top is the perfect cell's highest level, moved by r²SCAN's step from its k-point to the true top, and the gap of 1.5 eV is HSE06's by our DFT code. These values leave out spin–orbit coupling, which narrows the ground state's gap by 0.02 eV.", "As the Fermi level rises through the gap, the defect's charge goes from +1 to 0. (+1/0) is shallow: no deeper state of its electron was found, and a hydrogen-like model with a calculated band mass of 0.15 free-electron masses binds it by roughly 0.013 eV. No negative state was found to be stable in the gap (though the crossing (+1/−1) lies only 0.20 eV inside the conduction band).", "Counting from the valence-band top, the study from r²SCAN's energies, in the same gap, has (+1/0) shallow, about 0.013 eV from the conduction-band bottom by a hydrogen-like model; (0/−1) at 1.53 eV.", "At a charge of +1, it has 1 Ge at 1.77 Å, where S had 1 Ge at 2.24 Å, 1 Hg at 2.56 Å and 2 Ag at 2.58 Å (of which 2 Ag are now 3.42 to 3.61 Å away and 1 Hg is now 3.52 Å away), and lies 0.6 Å off the site, and one Hg atom has moved 0.8 Å away from the defect's site."]}, "run_times": {"this_property": ["Our DFT code, HSE06 single point with band energies (16 atoms, 54 k-points, bands at 1 k-point): 2.2 min on 32 vCPUs (AMD EPYC).", "Our DFT code, r²SCAN single point with band energies (16 atoms, 54 k-points, bands at 4 k-points): 20 s on 4 vCPUs (AMD EPYC 9R45).", "Our DFT code, r²SCAN DFPT Γ-point phonons, permittivity and Born charges with their ground state (16 atoms, 72 k-points, 294-point k-mesh for the density and further k-points of its own for the field's response): 9.4 min on 16 vCPUs (Intel Xeon).", "pydefect, finite-size charge corrections, 26 runs: 2 to 3 s each on 4 vCPUs (AMD EPYC), summing to 54 s.", "Its runs, timed or not, include those on the perfect crystal, and the semilocal search for the defect's structures."]}}